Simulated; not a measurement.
{"formula": "SrMg2MnH8", "space_group": "P-3m1", "property": "effective masses", "method": {"name": "r²SCAN without spin–orbit coupling or phonons, as the bare bands' conductivity masses, averaged over each edge's carriers at 300 K", "program": "The DFT code and BoltzTraP2 26.3.1"}, "notes": ["A carrier's mass is the harmonic mean over directions.", "The distance to the next band is the least at one k-point, among the states within 0.1 eV of the edge.", "The moments are held in their order, which a real crystal may have lost at 300 K. Another order, even of nearly the same energy, can halve or double a heavy mass.", "Values are capped at 50 mₑ. A heavier mass is only rough, and the interpolation's noise can make it far too light.", "The remaining notes are on the crystal's structure and ground state.", "r²SCAN can choose the wrong magnetic order, or give one to a crystal that really has none."], "caution": "Some of these results are doubtful; see the notes after them.", "values": {"electron_mass_mₑ": 3.8, "electron_masses_by_direction_mₑ": {"in the ab plane": 2.6, "along c": 36}, "electron_density_of_states_mass_mₑ": 3.4, "effective_density_of_conduction_states_at_300_K_per_cm3": 1.6e+20, "distance_to_the_next_conduction_band_of_its_spin_eV": 2.25, "hole_mass_mₑ": 4.1, "hole_masses_by_direction_mₑ": {"in the ab plane": 2.7, "along c": "over 50"}, "hole_density_of_states_mass_mₑ": 9.1, "effective_density_of_valence_states_at_300_K_per_cm3": 6.8e+20, "distance_to_the_next_valence_band_of_its_spin_eV": 0.22}, "structure": {"cell": {"a": 4.567, "c": 6.495}, "sites": [["Sr", "1a", 0, 0, 0], ["Mg", "2d", "1/3", "2/3", 0.3783], ["Mn", "1b", 0, 0, 0.5], ["H", "2d", "1/3", "2/3", 0.0855], ["H", "6i", 0.1677, 0.8323, 0.6406]], "relaxed_in": "r²SCAN", "starting_structure": "a calculated one, made by putting other elements into a structure from the Materials Project or the Crystallography Open Database and relaxing it with the learned potential PET-OMat"}, "ground_state": {"method": "r²SCAN", "program": "dft", "energy_above_hull_meV_per_atom": 0, "magnetic_order": "antiferromagnetic"}, "notes_on_the_results": {"notes": ["Holes: 2.71 mₑ in the ab plane and over 73000 along c, with a harmonic mean of 4.07. Their density-of-states mass, with all bands and valleys, is 9.06 mₑ. At the edge's own wavevector, the next band of its spin lies 0.63 eV lower. Among the states within 0.1 eV of the edge, that vertical distance falls to about 0.22 eV.", "The gap of these bands, 0.73 eV, is well under HSE06's, 2.46, but HSE06 can overstate the gaps of such compounds, so either may be the nearer.", "The magnetic cell is twice as large as the crystal's primitive cell. That folds the bands, so the next band can be the same one, brought from another wavevector.", "The remaining notes are on the crystal's structure and ground state.", "Without a U, the gap in r²SCAN of a compound with moments on an open d shell can be several times too narrow."], "on_the_method": {"known_error": "We have no test on magnets or on bands as narrow as its electrons' and holes', whose masses depend strongly on the functional, and whose real carriers often hop as small polarons."}}, "run_times": {"this_property": ["r²SCAN single point with band energies, 6 runs (24 atoms, 192 k-points, spin-polarised): from 5 s (bands at 1 k-point) to 22 s (bands at 320 k-points) on 16 vCPUs (AMD EPYC), summing to 73 s.", "BoltzTraP2, band interpolation and Boltzmann transport (24 atoms, 6 bands, 201 irreducible k-points): 5 s on 4 vCPUs (AMD EPYC).", "Together these used 20 vCPU-minutes."]}}